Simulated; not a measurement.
{"formula": "Gd2Ni2Al", "space_group": "Immm", "property": "orbital make-up of the electronic states", "method": {"name": "r²SCAN, with Löwdin's projections of the states", "program": "our DFT code", "known_error": "In our tests on 61 crystals, our DFT code and VASP agreed within 0.05 eV on a centre and 1 point on a share nine times in ten, but another choice of orbitals often changes a share by 10 to 60% of itself, and typically moves a centre by 0.1 eV, or by 0.3 for an early metal's d and 0.7 for a metal's p."}, "notes": ["Our DFT code projects the states on free atoms' orbitals, made orthogonal by Löwdin's method, and our own script averages over energy, so counts and shares are approximate.", "A shell's centre is the mean energy of the middle 80% of its filled states, over all its element's atoms, and its marks are the means around their 10% and 90% points. Its count includes its share of the bonds, so a formally empty shell has one too.", "r²SCAN puts Gd's filled 4f states about 3 eV too high, and its empty ones too low.", "Energies are from the Fermi level, and states are counted down to −12 eV, or −17 for Gd 5d and Al 3p. A shell may have gaps between its marks, so its centre is a mean and needn't be a level. Weight in a distant band can pull a mark far out, and the centre too.", "Densities of states are of both spins, and are converged to about 5%, except beside narrow peaks and in dips. Those at the Fermi level are averaged over about 0.1 eV, so beside a steep edge they take in its tail.", "The rest of the states lies in shells that aren't named, such as most elements' outer s, or in no orbital, as between the atoms. Most metals' empty p shells aren't projected on, so their neighbours' counts and shares take in part of that weight.", "The d shell of Gd is wide enough to take in part of the neighbours' states, so its weight in the filled states and at the Fermi level can be too high.", "These states are calculated without spin–orbit coupling, which would split Gd 4f.", "The remaining notes are on the crystal's structure and ground state.", "r²SCAN can choose the wrong magnetic order in a metal."], "caution": "The crystal's structure or ground state is in some doubt; see the notes after the results.", "values": {"filled_shells": {"Gd 5d": {"electrons_per_atom": 2.3, "centre_eV": -2.13, "lower_mark_eV": -4.7, "upper_mark_eV": -0.3}, "Gd 4f": {"electrons_per_atom": 7.0, "centre_eV": -5.06, "lower_mark_eV": -5.1, "upper_mark_eV": -5.0}, "Ni 3d": {"electrons_per_atom": 8.9, "centre_eV": -1.95, "lower_mark_eV": -2.8, "upper_mark_eV": -1.1}, "Al 3p": {"electrons_per_atom": 2.4, "centre_eV": -2.43, "lower_mark_eV": -4.5, "upper_mark_eV": -0.3}}, "states_at_the_fermi_level_per_eV_per_atom": 0.71, "mean_states_per_eV_per_atom_in_ranges_from_the_fermi_level": {"−1.5 to 0 eV": 0.9, "−0.3 to 0 eV": 0.86, "0 to 0.3 eV": 0.73, "0 to 1.5 eV": 0.82}, "shares_at_the_fermi_level_percent": {"Gd 5d": 41, "Ni 3d": 27, "Al 3p": 19, "Gd 4f": 2, "the rest": 10}, "states_at_the_fermi_level_per_eV_per_atom_of_its_element": {"Gd 5d": 0.72, "Gd 4f": 0.041, "Ni 3d": 0.49, "Al 3p": 0.69}}, "structure": {"cell": {"a": 4.172, "b": 5.379, "c": 8.435}, "sites": [["Gd", "4i", 0, 0, 0.2986], ["Ni", "4g", 0, 0.2624, 0], ["Al", "2b", 0, 0.5, 0.5]], "relaxed_in": "r²SCAN", "starting_structure": "a calculated one from the Materials Project"}, "ground_state": {"method": "r²SCAN", "program": "our DFT code", "energy_above_hull_meV_per_atom": 0, "magnetic_order": "antiferromagnetic", "kind_of_order_is_decided_in_this_method": false}, "notes_on_the_results": {"notes": ["Within 1.5 eV of the Fermi level the density of states, per eV and atom and averaged over about 0.1 eV, is highest (1.63) at −1.30 eV. Within 1.5 eV of the Fermi level it is lowest (0.54) at +0.50 eV.", "The remaining notes are on the crystal's structure and ground state.", "The magnetic order is undecided, since the lowest states are too close to rank with confidence."]}, "run_times": {"this_property": ["Our DFT code, r²SCAN single point with density of states (10 atoms, 8×8×8 k-mesh, 15×15×15 k-mesh for the density of states, spin-polarised): 2.4 min on 16 vCPUs (AMD EPYC)."]}}